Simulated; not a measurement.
{"formula": "Ag3Cl2F3", "space_group": "Cm", "property": "relaxed structure and formation energy", "method": {"name": "r²SCAN", "program": "dft", "known_error": "On oxides and halides in our tests, it missed measured formation enthalpies by 0.07 eV per atom and volumes by 1% on average. Its competing phases and elements may have used any of our builds. Put on one zero, their energies agreed within 0.13 meV per atom in nine of ten, but about one magnetic run in fifty ended in another state."}, "notes": ["The hull is built from a list of measured and predicted phases of these elements, in the same method. Most of those were relaxed by a learned potential and then loosely by DFT, which in a few left the potential's cell as it was.", "In our tests the cohesive energies of 22 transition metals missed by 0.4 eV per atom on average, and a compound carries its elements' errors in proportion.", "The states at the Fermi level are averaged over about 0.1 eV.", "A label such as Ag1 counts that element's sites, in the structure's order.", "The formation energy is relative to fcc Ag, Cl₂ molecules and F₂ molecules.", "Our list of phases has no other structure of this formula, so none was compared.", "Without a U, r²SCAN can turn an insulating oxide or halide with moments into a metal.", "r²SCAN can give a metal moments that are too large, or that the real one lacks, and can choose the wrong order."], "caution": "Some of these results are doubtful; see the notes after them.", "values": {"formation_energy_eV_per_atom": -0.983, "energy_above_hull_meV_per_atom": 39, "cohesive_energy_eV_per_atom": 2.71, "band_gap_eV": 0.0, "states_at_fermi_level_per_eV_per_atom": 0.4, "unenhanced_sommerfeld_coefficient_mJ_per_K2_per_mol_of_atoms": 0.95, "density_g_per_cm3": 4.71, "volume_Å3_per_atom": 19.9, "magnetic_order": "ferrimagnetic", "kind_of_order_is_decided_in_this_method": false, "net_moment_μB_per_formula_unit": 0.37, "dimensions_of_bonding": 3, "is_polar": true, "nearest_neighbours_Å": {"Ag–F": 2.06, "Ag–Cl": 2.4}, "neighbours": {"Ag1": "3 F (1 at 2.15, 1 at 2.16 and 1 at 2.42 Å, the nearest two 167° apart) and 3 Cl (2 at 2.52 and 1 at 3.33 Å)", "Ag2": "3 F (1 at 2.18, 1 at 2.52 and 1 at 2.61 Å) and 3 Cl (2 at 2.52 and 1 at 2.54 Å) [AgF₃Cl₃ octahedron, uneven bonds, angles 74 to 107°]", "Ag3": "4 F (1 at 2.06, 1 at 2.08 and 2 at 2.61 Å, the nearest two 173° apart) and 2 Cl at 2.40 and 2.53 Å", "Ag4 and Ag5": "4 F (2 at 2.12 to 2.22 and 2 at 2.56 to 2.66 Å) and 2 Cl at 2.45 to 2.62 Å", "Ag6": "3 F (1 at 2.19, 1 at 2.22 and 1 at 2.50 Å, the nearest two 162° apart) and 4 Cl (2 at 2.52, 1 at 3.21 and 1 at 3.31 Å) [distorted AgF₃Cl₄ pentagonal bipyramid]", "Cl1": "4 Ag (2 at 2.52, 1 at 2.53 and 1 at 3.33 Å)", "Cl2 and Cl4": "4 Ag (3 at 2.40 to 2.54 and 1 at 3.21 to 3.31 Å)", "Cl3": "4 Ag (2 at 2.52, 1 at 2.55 and 1 at 2.62 Å)", "F1 and F3": "4 Ag (2 at 2.15 to 2.20 and 2 at 2.61 to 2.66 Å, the nearest two 126 to 127° apart)", "F2": "4 Ag (1 at 2.08, 2 at 2.56 and 1 at 2.61 Å)", "F4": "3 Ag (1 at 2.12, 1 at 2.22 and 1 at 2.52 Å, the nearest two 111° apart)", "F5": "3 Ag (1 at 2.12, 1 at 2.22 and 1 at 2.42 Å)", "F6": "3 Ag (1 at 2.06, 1 at 2.16 and 1 at 2.50 Å, the nearest two 128° apart)"}, "shortest_distances_of_other_pairs_Å": {"Ag–Ag": 3.56}, "lowest_mixture_of_other_formulas": [{"formula": "AgF2", "space_group": "Pbca", "share_of_atoms": 0.562, "formation_energy_eV_per_atom": -1.328, "structure_is_from": "the Materials Project"}, {"formula": "Ag3Cl4", "space_group": "P-1", "share_of_atoms": 0.438, "formation_energy_eV_per_atom": -0.626, "structure_is_by_analogy": true}], "energy_above_that_mixture_meV_per_atom": 39}, "structure": {"cell": {"a": 11.38, "b": 5.025, "c": 11.157, "beta": 93.63}, "sites": [["Ag", "2a", 0, 0, 0], ["Ag", "2a", -0.0025, 0, 0.6537], ["Ag", "2a", 0.0693, 0, 0.3376], ["Ag", "2a", 0.6616, 0, 0.8467], ["Ag", "2a", 0.7008, 0, 0.5321], ["Ag", "2a", 0.7371, 0, 0.1847], ["Cl", "2a", 0.2336, 0, 0.1948], ["Cl", "2a", 0.511, 0, 0.9971], ["Cl", "2a", 0.517, 0, 0.6624], ["Cl", "2a", 0.8937, 0, 0.4453], ["F", "2a", 0.0845, 0, 0.8334], ["F", "2a", 0.1641, 0, 0.5028], ["F", "2a", 0.6328, 0, 0.3427], ["F", "2a", 0.7885, 0, 0.7154], ["F", "2a", 0.7868, 0, 0.9953], ["F", "2a", 0.9567, 0, 0.1854]], "relaxed_in": "r²SCAN", "before_relaxation": {"source": "a calculated one from the Alexandria database", "space_group": "Cm", "cell": {"a": 11.946, "b": 5.07, "c": 11.43, "beta": 91.43}, "sites": [["Ag", "2a", 0, 0, 0], ["Ag", "2a", 0.0007, 0, 0.6472], ["Ag", "2a", 0.0703, 0, 0.3298], ["Ag", "2a", 0.6678, 0, 0.8395], ["Ag", "2a", 0.7128, 0, 0.5233], ["Ag", "2a", 0.7365, 0, 0.1696], ["Cl", "2a", 0.2261, 0, 0.182], ["Cl", "2a", 0.521, 0, 0.9931], ["Cl", "2a", 0.5349, 0, 0.652], ["Cl", "2a", 0.9038, 0, 0.4469], ["F", "2a", 0.068, 0, 0.8268], ["F", "2a", 0.1643, 0, 0.4885], ["F", "2a", 0.6548, 0, 0.3385], ["F", "2a", 0.7898, 0, 0.6996], ["F", "2a", 0.7899, 0, 0.988], ["F", "2a", 0.9569, 0, 0.1848]]}}, "notes_on_the_results": {"notes": ["DFT reaches this structure both by itself and after a learned potential has taken the relaxation's first steps. No distortion of lower symmetry was looked for, except any that an order of spins or orbitals brings, so the crystal may be unstable against one.", "Through its 2 to 4 Cl and 3 to 4 F, each Ag shares edges with 6 to 8 Ag, and corners with 3 to 5 Ag.", "The magnetic order is undecided, since the lowest states are too close to rank with confidence."]}, "run_times": {"relaxation_and_ground_state": ["The learned potential PET-MAD, first guess at the structure, which DFT may not use (16 atoms): 12 s on 4 vCPUs (AMD EPYC).", "r²SCAN single point, 3 runs (16 atoms): from 33 s (96 k-points, light settings) to 47 s (24 k-points, spin-polarised) on 4 vCPUs (Intel Xeon), summing to 2.1 min.", "r²SCAN single point, 19 runs (spin-polarised): from 13 s (16 atoms, 96 k-points, light settings) to 6.4 min (32 atoms, 150 k-points) on 16 vCPUs, summing to 25 min.", "r²SCAN relaxation, 2 runs (16 atoms, spin-polarised, 7 steps): 65 s (48 k-points) and 1.8 min (128 k-points) on 16 vCPUs (Intel Xeon).", "r²SCAN single point with band energies (16 atoms, 300 k-points, bands at 201 k-points, spin-polarised): 3.6 min on 16 vCPUs (Intel Xeon).", "Together these used 8.4 vCPU-hours."]}}